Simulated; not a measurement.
{"formula": "SnP2O3Cl8", "space_group": "P-1", "property": "Mössbauer parameters", "of": {"nucleus": "119Sn"}, "method": {"name": "r²SCAN+rVV10", "program": "dft", "known_error": "In our tests its isomer shifts missed 27 measured ones by 0.12 mm/s on average, and its splittings were typically a quarter off, and too large for tin(II)."}, "notes": ["The parameters are for atoms at rest. Velocities are for the γ ray of 23.87 keV. The splitting has the sign of eQVzz, for the excited level's tabulated quadrupole moment Q of −132 mb (Stone, IAEA, INDC(NDS)-0833, 2021).", "The isomer shift is against CaSnO₃ or SnO₂, from the density at the nucleus by a straight line that is fitted to the measured shifts of 27 sites. How well it ranks similar crystals hasn't been tested.", "Spin–orbit coupling is left out, which can move the gradients at and beside Sn. In our tests it moved some heavy elements' by next to nothing, and Bi's in Bi₂Se₃ by over half.", "The remaining notes are on the crystal's structure and ground state.", "In a crystal of molecules, the gap in r²SCAN+rVV10 was typically 35 to 45% narrower than by G₀W₀ in our tests."], "values": {"sites": {"Sn": {"isomer_shift_mm_per_s": 0.37, "quadrupole_splitting_mm_per_s": -0.56, "Vzz_1e21_V_per_m2": 6.63, "asymmetry": 0.38, "Vzz_axis": "at 55° to its shortest bond (to O)"}}}, "structure": {"cell": {"a": 8.445, "b": 8.792, "c": 10.476, "alpha": 69.9, "beta": 71.09, "gamma": 65.11}, "sites": [["Sn", "2i", 0.094, 0.2085, 0.2598], ["P", "2i", 0.2148, 0.7865, 0.4349], ["P", "2i", 0.2256, 0.8065, 0.8731], ["O", "2i", 0.0528, 0.8094, 0.8639], ["O", "2i", 0.1394, 0.8033, 0.5824], ["O", "2i", 0.1458, 0.9378, 0.3201], ["Cl", "2i", 0.0422, 0.4882, 0.7988], ["Cl", "2i", 0.1826, 0.5865, 0.4114], ["Cl", "2i", 0.2189, 0.7965, 0.0651], ["Cl", "2i", 0.2528, 0.1777, 0.4222], ["Cl", "2i", 0.2777, 0.0156, 0.7572], ["Cl", "2i", 0.3359, 0.1735, 0.0687], ["Cl", "2i", 0.4293, 0.6064, 0.8195], ["Cl", "2i", 0.4795, 0.7194, 0.4017]], "relaxed_in": "r²SCAN+rVV10", "starting_structure": "a measured one from the Crystallography Open Database"}, "ground_state": {"method": "r²SCAN+rVV10", "program": "dft", "energy_above_hull_meV_per_atom": 0, "magnetic_order": "none"}, "notes_on_the_results": {"notes": ["By Löwdin's projections, Sn's valence shell holds 0.93 s and 1.60 p electrons, of which the p orbital along the axis of Vzz holds 0.51 electrons, and the two across it 0.54 each on average. These counts move charge from anions to cations, so they compare only between sites with like neighbours, and to about 0.03 electron. In our tests an imbalance of under 0.2 electron followed the gradient poorly. In a few test crystals an s electron was worth about +3.6 mm/s of shift, and a p electron −0.4."]}, "run_times": {"this_property": ["r²SCAN+rVV10 single point with electric field gradients (28 atoms, 60 k-points): 23 s on 16 vCPUs (AMD EPYC).", "r²SCAN+rVV10 single point (28 atoms, 60 k-points): 25 s on 16 vCPUs (AMD EPYC).", "Together these used 13 vCPU-minutes."]}}